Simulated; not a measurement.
{"formula": "BaFe8As4", "space_group": "I4/m", "property": "orbital make-up of the electronic states", "method": {"name": "r²SCAN, with Löwdin's projections of the states", "program": "our DFT code", "known_error": "In our tests on 61 crystals, our DFT code and VASP agreed within 0.05 eV on a centre and 1 point on a share nine times in ten, but another choice of orbitals often changes a share by 10 to 60% of itself, and typically moves a centre by 0.1 eV, or by 0.3 for an early metal's d and 0.7 for a metal's p."}, "notes": ["Our DFT code projects the states on free atoms' orbitals, made orthogonal by Löwdin's method, and our own script averages over energy, so counts and shares are approximate.", "A shell's centre is the mean energy of the middle 80% of its filled states, over all its element's atoms, and its marks are the means around their 10% and 90% points. Its count includes its share of the bonds, so a formally empty shell has one too.", "Energies are from the Fermi level, and states are counted down to −12 eV, or −17 for Ba 5p, As 4s and As 4p. A shell may have gaps between its marks, so its centre is a mean and needn't be a level. Weight in a distant band can pull a mark far out, and the centre too.", "Densities of states are of both spins, and are converged to about 5%, except beside narrow peaks and in dips. Those at the Fermi level are averaged over about 0.1 eV, so beside a steep edge they take in its tail.", "The rest of the states lies in shells that aren't named, such as most elements' outer s, or in no orbital, as between the atoms. Most metals' empty p shells aren't projected on, so their neighbours' counts and shares take in part of that weight.", "The empty d shell of Ba is projected on for the shares, and not for the counts.", "The d shell of Ba is wide enough to take in part of the neighbours' states, so its weight at the Fermi level can be too high.", "These states are calculated without spin–orbit coupling, which would split Ba 5p.", "The remaining notes are on the crystal's structure and ground state.", "r²SCAN puts the magnetic metals Cr, Fe and Co too low in energy beside many of their compounds, so one that has been made can seem unstable, most of all where that element is among its competing phases.", "r²SCAN can give a metal moments that are too large, or that the real one lacks, and can choose the wrong order."], "caution": "The crystal's structure or ground state is in some doubt; see the notes after the results.", "values": {"filled_shells": {"Ba 5p": {"electrons_per_atom": 6.0, "centre_eV": -13.98, "lower_mark_eV": -14.5, "upper_mark_eV": -12.6}, "Fe 3d": {"electrons_per_atom": 6.7, "centre_eV": -2.88, "lower_mark_eV": -4.9, "upper_mark_eV": -0.9}, "As 4s": {"electrons_per_atom": 1.7, "centre_eV": -11.94, "lower_mark_eV": -13.1, "upper_mark_eV": -7.4}, "As 4p": {"electrons_per_atom": 4.2, "centre_eV": -4.14, "lower_mark_eV": -6.3, "upper_mark_eV": -1.1}}, "states_at_the_fermi_level_per_eV_per_atom": 0.44, "mean_states_per_eV_per_atom_in_ranges_from_the_fermi_level": {"−1.5 to 0 eV": 0.74, "−0.3 to 0 eV": 0.54, "0 to 0.3 eV": 0.42, "0 to 1.5 eV": 0.71}, "shares_at_the_fermi_level_percent": {"Fe 3d": 65, "As 4p": 22, "Ba 5d": 4, "As 4s": 1, "the rest": 7}, "states_at_the_fermi_level_per_eV_per_atom_of_its_element": {"Ba 5d": 0.25, "Fe 3d": 0.46, "As 4s": 0.015, "As 4p": 0.31}}, "structure": {"cell": {"a": 10.522, "c": 3.838}, "sites": [["Ba", "2a", 0, 0, 0], ["Fe", "8h", 0.0217, 0.3766, 0], ["Fe", "8h", 0.2081, 0.6614, 0], ["As", "8h", 0.2502, 0.4232, 0]], "relaxed_in": "r²SCAN", "starting_structure": "a calculated one from the Open Quantum Materials Database"}, "ground_state": {"method": "r²SCAN", "program": "our DFT code", "energy_above_hull_meV_per_atom": 35, "magnetic_order": "antiferromagnetic"}, "notes_on_the_results": {"notes": ["Within 1.5 eV of the Fermi level the density of states, per eV and atom and averaged over about 0.1 eV, is highest (1.30) at +1.40 eV. Within 1.5 eV of the Fermi level it is lowest (0.41) at +0.15 eV.", "The remaining notes are on the crystal's structure and ground state.", "In its magnetic order, a distortion strains the crystal by up to 1.4% and shifts atoms by up to 0.06 Å, which is averaged out in the structure that is given."]}, "run_times": {"this_property": ["Our DFT code, r²SCAN single point with density of states, 2 runs (26 atoms, 300 k-points, 1,620-point k-mesh for the density of states, spin-polarised): 7.2 to 9.0 min each on 16 vCPUs.", "Of these, the runs added for the analysis of the shells (methods run: r²SCAN) used 1.9 vCPU-hours.", "Of these, the runs added for the analysis of the Fermi level (methods run: r²SCAN) used 2.4 vCPU-hours.", "A calculation may also rest on runs that weren't added for it."]}}